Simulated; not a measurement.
{"formula": "La4Rh3", "space_group": "I-43d", "property": "electron–phonon coupling and superconductivity", "method": {"name": "An attempt at harmonic phonons and their coupling to the electrons by linear response in r²SCAN, without spin–orbit coupling, and then at the isotropic Eliashberg equations, with an assumed μ* of 0.13, the conventional value (arXiv:cond-mat/9604124), which we take at the phonons' root mean square energy", "program": "dft"}, "notes": ["The DFT code relaxed the crystal again in r²SCAN, where its volume is the same. Linear response gave its harmonic phonons and their coupling to the electrons, on a mesh that stands for a supercell 16 Å wide. The electrons' smearing of 0.4 eV, with which the phonons were calculated, can hide a weak charge-density wave. For the sums over the Fermi surface, the phonons and their coupling were interpolated onto a much denser mesh."], "caution": "Some of these results are doubtful; see the notes after them.", "structure": {"cell": {"a": 8.989}, "sites": [["La", "16c", 0.0535, 0.0535, 0.0535], ["Rh", "12a", 0.375, 0, 0.25]], "relaxed_in": "r²SCAN", "starting_structure": "a measured one from the Crystallography Open Database"}, "values": {"electron_phonon_coupling_lambda": null, "superconducting_temperature_K": null}, "ground_state": {"method": "r²SCAN", "program": "dft", "energy_above_hull_meV_per_atom": 0, "magnetic_order": "none"}, "notes_on_the_results": {"notes": ["No value is given. Its Fermi surface has features that are too fine for the mesh. There were 3 runs, in which the phonons' mesh, the k-points and the Fermi surface's mesh stood for supercells of the following widths. At 16, 31 and 93 Å, the Fermi surface wasn't well resolved, and λ was 1.25. At 16, 31 and 125 Å, the same happened. At 16, 31 and 171 Å, the same happened. No larger mesh was tried, by our limits on a calculation's memory and time.", "The run's numbers follow all the same. They may be far off.", "Coupling: λ = 1.25, with 1.10 states per eV per atom at r²SCAN's Fermi level. The density of states is averaged over much less than 0.1 eV, and a mean over that range differs from it. The phonons that couple have a logarithmic mean of 7.5 meV and a root mean square of 8.7 meV, so λ⟨ω²⟩ = 94 meV². That product goes inversely as the mass of the atoms that move, so it weighs light atoms most, and compares the strength of scattering only between crystals of like masses. The highest phonon is 17.7 meV.", "Phonons under 6.9 meV give half of λ. By wavevector, the 45% of the zone that couples most strongly gives half. The three lowest of the 42 branches give 13%. By the atoms that move, La gives 0.63 and Rh gives 0.62.", "Transition: the isotropic Eliashberg equations give 7.4 K with an assumed repulsion of μ* = 0.13 at the phonons' root mean square energy, 8.6 K with 0.10 and 6.4 K with 0.16. McMillan's formula gives 7.3 K, and Allen and Dynes's 7.8 K.", "The anisotropic equations, which let the gap vary over the Fermi surface as it can in a clean crystal, and follow the density of states away from the Fermi level, give 7.6 K. At a quarter of that temperature, the middle 90% of the states at the Fermi level have gaps of 1.30 to 1.46 meV, a spread of 12% of their mean.", "The coupling makes the electrons 1 + λ = 2.25 times as heavy, and with that their heat capacity over the temperature is γ = 40.70 mJ/(mol K²) per formula unit. The bands alone give a plasma energy of E = 2.4 eV and a Fermi speed of v = 0.23 × 10⁶ m/s, in the mean over directions. Without defects, the London penetration depth is then ħc√(1 + λ)/E = 122 nm. Mitrović's fit gives a superconducting gap of Δ = 1.31 meV for the isotropic transition, and so a coherence length of ħv/(πΔ(1 + λ)) = 16.3 nm.", "With an eighth of the points on the mesh for the Fermi surface, λ comes out within 1%, and the transition within 0.1 K. The density of states on the mesh for the Fermi surface is 20% above the converged one, so λ is probably about as much too high. The figure that is given for the states at the Fermi level is the converged one, and not the mesh's. These numbers are from the run at 16, 31 and 171 Å.", "The Fermi level lies on a narrow peak, where the density of states is 99% above its mean over about 0.2 eV either way. The smeared phonons don't feel that peak, and scattering would wash it out, so λ may be too high."], "on_the_method": {"known_error": "In our tests on 39 superconductors it gave 0.3 to 5.5 times the measured transition temperature, and typically 1.3 times, on 20 its λ was typically 1.5 times the value inferred from experiment, and a few metals that hardly superconduct, or don't, got transitions of up to 12 K. Those runs had passed the checks that this one failed."}}, "run_times": {"this_property": ["r²SCAN single point, 2 runs (14 atoms): 5 s (3×3×3 k-mesh) and 18 s (7×7×7 k-mesh) on 4 vCPUs (AMD EPYC).", "r²SCAN relaxation (14 atoms, 5×5×5 k-mesh, 2 steps): 12 s on 16 vCPUs (Intel Xeon).", "r²SCAN DFPT electron–phonon coupling with its ground state, Boltzmann resistivity and Eliashberg equations, 3 runs (14 atoms, 4×4×4 k-mesh, 2×2×2 q-mesh): from 12 min (12×12×12 fine k- and q-mesh) to 20 min (22×22×22 fine k- and q-mesh) on 60 vCPUs (AMD EPYC), summing to 48 min.", "Together these used 48 vCPU-hours."]}}